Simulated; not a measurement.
{"formula": "BaPt2Cd4", "space_group": "P4_2/mnm", "property": "electric field gradients and quadrupole couplings", "method": {"name": "r²SCAN", "program": "dft", "known_error": "These runs use's own PAW data, which differ from the ground state's."}, "notes": ["The gradients are for atoms at rest. Vzz is the tensor's principal value of largest size. A coupling is the size of eQVzz/h, for the isotope's tabulated quadrupole moment Q (Stone, IAEA, INDC(NDS)-0833, 2021).", "Spin–orbit coupling is left out, which can move the gradients at and beside Pt. In our tests it moved some heavy elements' by next to nothing, and Bi's in Bi₂Se₃ by over half.", "We haven't compared a gradient at Pt with measurement, so the known error doesn't cover it."], "caution": "Some of these results are doubtful; see the notes after them.", "values": {"sites": {"Ba": {"Vzz_1e21_V_per_m2": -6.38, "asymmetry": 0.71, "isotope": "137Ba", "quadrupole_coupling_size_MHz": 36.4, "highest_NQR_line_MHz": 19.7}, "Pt": {"Vzz_1e21_V_per_m2": 25.2, "asymmetry": 0.35, "Vzz_axis": "at right angles to c"}, "Cd": {"Vzz_1e21_V_per_m2": 12.1, "asymmetry": 0.46}}}, "structure": {"cell": {"a": 8.449, "c": 4.451}, "sites": [["Ba", "2a", 0, 0, 0], ["Pt", "4f", 0.2789, 0.2789, 0], ["Cd", "8i", 0.1584, 0.5888, 0]], "relaxed_in": "r²SCAN", "starting_structure": "a measured one from the Crystallography Open Database"}, "ground_state": {"method": "r²SCAN", "program": "dft", "energy_above_hull_meV_per_atom": 0, "magnetic_order": "none"}, "notes_on_the_results": {"notes": ["By Löwdin's projections in the DFT code, Pt's d orbitals hold 9.40 electrons, and dxy + dx²−y² − (dxz + dyz)/2 − dz² is −0.03, with z along the axis of Vzz. These counts move charge from anions to cations, so they compare only between sites with like neighbours, and to about 0.03 electron. A positive imbalance makes Vzz more positive, but uneven p orbitals, which aren't counted, often outweigh it.", "The gradient at Pt is what is left of large parts that cancel.", "At Ba and Cd, a coarser mesh of k-points may change the gradient by up to a quarter, or by 0.04 × 10²¹ V/m² where it is small."]}, "run_times": {"this_property": ["r²SCAN single point with electric field gradients (14 atoms, 576 k-points): 94 s on 4 vCPUs (Intel Xeon).", "r²SCAN single point with electric field gradients on a coarser k-mesh as a check (14 atoms, 300 k-points): 30 s on 4 vCPUs (Intel Xeon).", "r²SCAN single point (14 atoms, 300 k-points): 61 s on 4 vCPUs (AMD EPYC).", "Together these used 12 vCPU-minutes."]}}